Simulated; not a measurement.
{"step": "O–H + H′₂ → O–H′ + HH′", "site": "a dangling bond on O, backed by one Si", "place": "3.4 Å into the amorphous SiO₂ from interface 2, Si(001) under SiO₂", "stack": "SiO₂ on Si(001) (model 2)", "series": ["the step X–H + H′₂ → X–H′ + HH′ (X is the site's own atom), at the dangling bonds in a stack of SiO₂ on Si(001) (model 2)"], "model": "The clean cell has 257 atoms and is 12.2 × 12.2 Å in the plane. It repeats 18 Å of Si and 12 Å of amorphous SiO₂, with no vacuum. In the plane the Si has r²SCAN's lattice constant (a = 5.444 Å). The film is one small, fully bonded network of about 2.2 g/cm³, which stands in for the glass. The channel's atoms with one, two and three bonds to O number 5, 4 and 3 at interface 1, and 3, 4 and 5 at interface 2. The cell is one of 48 networks that were annealed by switching bonds under a model of springs, with six H atoms on chosen sorts of site. The learned potential PET-MAD relaxed the lowest, and r²SCAN chose among eight for a low energy, a clean gap, a small field in the channel and a usual density. The cell was aged until 47 anneals and pushes with PET-MAD proposed nothing that r²SCAN put 0.01 eV lower. r²SCAN then relaxed its atoms and its period. A real interface has many local structures, and this is only one.", "method": "Plane-wave PAW DFT in our DFT code, with waves that fade out about a cutoff of 510 eV and end at 561, the one k-point (¼, ¼, ¼) and 0.01 eV of Gaussian smearing. A model of springs sketched routes for this step, with its possible partners and the sides from which they meet. A learned potential followed those, and proposed 2 routes. The meta-GGA r²SCAN took a single point at each one's top, and relaxed the ends of each, with all atoms free in a fixed lattice. It ran a climbing-image nudged elastic band of five inner images on 2 of them, and the one with about the lowest top is given, with a preference for the named bonds and for low ends. The screened hybrid HSE06 then relaxed that route's ends and band again. The values in the double range-separated hybrid HISS are single points on HSE06's structures. The values in r²SCAN+rVV10 and the GGA RPBE are single points on r²SCAN's structures. The periodic images of each stage's fitted dipole are removed by this study's own model of layered dielectrics. Every functional's start, top and end were solved with a search for lower electronic states. This is one step at one site of one model, and another mechanism can be lower. The energies have no vibrations, tunnelling or temperature.", "known_errors": "Against 10 measured activation energies of H₂'s reaction with dangling bonds and of the H's loss, with zero-point terms, HSE06 was 0.35 eV off on average (16% of their size). That missed our marks, but beat predicting no change between like cases. The others' mean misses were: HISS 0.36 eV (17%), r²SCAN 0.39 eV (18%). At the Si and Ge of a channel, its barriers counted from H₂ in the gas were on average 0.33 eV too low (21%), and its energies to free an H atom 0.48 eV too high (18%). Some of the measured barriers count from H₂ dissolved in the oxide, which could move that first error by 0.1 eV (6%) either way. Those are all in Si, SiGe, SiC or SiO₂, and no other material's, passivant's or step's energy was checked. In 162 cases drawn at random, a wider search from another seed found a top over 0.1 eV lower in r²SCAN for 11, by up to 1.05 eV (65% of its barrier). In 124 cases, VASP's r²SCAN barrier on the same structures differed by 0.01 eV on average (0.9%).", "conventions": "The reaction energy is the end's less the start's. Each is this route's own local minimum, with the reactants or the products side by side, and their lowest form can lie well under it. Atoms keep their numbers in the clean stack, but for added ones and the site's own H, which follow those, and z runs across the layers. Each near atom is given in one periodic image, so a bond may cross the cell's edge. An IAO charge is an atom's charge in our DFT code's intrinsic atomic orbitals.", "bonds_in_HSE06": {"broken": ["O142–H258", "H259–H260"], "formed": ["O142–H259", "H258–H260"]}, "barrier_eV": {"HSE06": 2.61, "HISS": 2.8, "r²SCAN": 2.55, "r²SCAN+rVV10": 2.53, "RPBE": 2.44}, "reverse_barrier_eV": {"HSE06": 2.64, "HISS": 2.82, "r²SCAN": 2.58, "r²SCAN+rVV10": 2.57, "RPBE": 2.48}, "reaction_energy_eV": {"HSE06": -0.02, "HISS": -0.02, "r²SCAN": -0.03, "r²SCAN+rVV10": -0.04, "RPBE": -0.04}, "eV over the neutral passivated site alone and H₂ in the gas": {"start": {"HSE06": 0.41, "HISS": 0.34, "r²SCAN": 0.34, "r²SCAN+rVV10": 0.25, "RPBE": 0.72}, "top": {"HSE06": 3.02, "HISS": 3.15, "r²SCAN": 2.89, "r²SCAN+rVV10": 2.78, "RPBE": 3.16}, "end": {"HSE06": 0.38, "HISS": 0.33, "r²SCAN": 0.31, "r²SCAN+rVV10": 0.21, "RPBE": 0.68}}, "agreement_of_the_functionals": {"spread_of_the_barrier": "0.36 eV, or 14% of HSE06's barrier", "all_give_the_reaction_energy_one_sign": true}, "paths": {"HSE06": {"distance_along_it_angstrom": [0.0, 1.33, 2.7, 4.25, 5.82, 7.48, 9.31], "uncorrected_energy_eV": [0.0, 0.0, 2.61, 0.01, 0.04, 0.0, -0.02], "lengths_angstrom": {"O142–H258": [0.96, 0.96, 1.42, 2.41, 2.54, 2.37, 2.84], "O142–H259": [2.33, 2.2, 1.43, 0.96, 0.96, 0.96, 0.96], "H258–H260": [2.11, 2.36, 0.94, 0.74, 0.74, 0.74, 0.74], "H259–H260": [0.74, 0.74, 0.93, 2.02, 2.27, 2.08, 2.21]}}, "r²SCAN": {"distance_along_it_angstrom": [0.0, 0.98, 1.53, 2.57, 4.09, 4.98, 6.02], "uncorrected_energy_eV": [0.0, 0.0, 0.07, 2.55, 0.01, 0.02, -0.03], "lengths_angstrom": {"O142–H258": [0.96, 0.96, 0.96, 1.43, 2.43, 2.8, 2.83], "O142–H259": [2.34, 2.26, 2.18, 1.43, 0.96, 0.96, 0.96], "H258–H260": [2.07, 2.2, 1.91, 0.95, 0.74, 0.73, 0.74], "H259–H260": [0.74, 0.74, 0.74, 0.93, 1.95, 1.82, 2.21]}}}, "hydrogen's_vibrations_in_r²SCAN": {"moving_atoms_with_all_others_held": ["H258", "H259", "H260"], "harmonic_modes_per_cm": {"start": [197, 290, 350, 457, 506, 636, 864, 3702, 4486], "top": ["2240i", 272, 306, 455, 949, 1129, 1646, 2541, 2807], "end": [283, 342, 407, 449, 537, 619, 754, 3660, 4464]}, "zero_point_energy_to_add_eV": {"barrier": {"H": -0.086, "D": -0.061}, "reverse_barrier": {"H": -0.088, "D": -0.062}, "reaction_energy": {"H": 0.002, "D": 0.001}}}, "rates": {"about": "Estimates as (kT/h) exp(−barrier/kT), with any zero-point term above, and with no entropy or tunnelling. They are for atoms that already lie as at that end, so the supply of a reactant isn't in them. A barrier under 0.15 eV has none, nor has a path with no top between its ends, or an end that is held or that lies over a dip. The isotope ratio is from the harmonic partition functions of the modes above. An error of 0.1 eV is a factor of 18 at 125 °C, and of 6 at 400 °C.", "forward at 125 °C": {"log10_per_second": {"HSE06": -19.0, "HISS": -21.4, "r²SCAN": -18.3, "r²SCAN+rVV10": -18.0, "RPBE": -16.9}, "spread_in_decades": 4.5, "rate_over_that_with_D_for_every_moving_H": 3.2}, "forward at 400 °C": {"log10_per_second": {"HSE06": -5.7, "HISS": -7.2, "r²SCAN": -5.3, "r²SCAN+rVV10": -5.2, "RPBE": -4.5}, "spread_in_decades": 2.7, "rate_over_that_with_D_for_every_moving_H": 2.5}, "reverse at 125 °C": {"log10_per_second": {"HSE06": -19.4, "HISS": -21.7, "r²SCAN": -18.6, "r²SCAN+rVV10": -18.5, "RPBE": -17.4}, "spread_in_decades": 4.3, "rate_over_that_with_D_for_every_moving_H": 3.1}, "reverse at 400 °C": {"log10_per_second": {"HSE06": -6.0, "HISS": -7.3, "r²SCAN": -5.5, "r²SCAN+rVV10": -5.4, "RPBE": -4.8}, "spread_in_decades": 2.5, "rate_over_that_with_D_for_every_moving_H": 2.5}}, "electrons_in_HSE06": {"gap of Si, eV": 1.13, "start": {"iao_charges": {"H258": 0.4, "H259": 0.0, "H260": 0.0, "O142": -0.85}}, "top": {"iao_charges": {"H258": 0.33, "H259": 0.3, "H260": -0.02, "O142": -0.98}, "localised orbitals over the valence edge of Si": [{"eV": -3.12, "spin": "both", "filling": 1.0, "largest_shares": {"O142": 0.38, "O184": 0.06}}]}, "end": {"iao_charges": {"H258": -0.02, "H259": 0.41, "H260": 0.02, "O142": -0.85}}}, "ends_in_HSE06": {"start": [{"atom": "H258", "bonds_angstrom": {"O142": 0.958}}, {"atom": "H259", "bonds_angstrom": {"H260": 0.739}}, {"atom": "H260", "bonds_angstrom": {"H259": 0.739}}, {"atom": "O142", "bonds_angstrom": {"H258": 0.958, "Si160": 1.611}, "bond_angles_degrees": [119.5]}], "end": [{"atom": "H258", "bonds_angstrom": {"H260": 0.74}}, {"atom": "H259", "bonds_angstrom": {"O142": 0.959}}, {"atom": "H260", "bonds_angstrom": {"H258": 0.74}}, {"atom": "O142", "bonds_angstrom": {"H259": 0.959, "Si160": 1.613}, "bond_angles_degrees": [124.0]}]}, "near_atoms_in_HSE06_angstrom": {"start": {"H260": [0.48, -0.37, -0.12], "H259": [0.33, 0.32, -0.33], "H258": [-1.47, 0.41, 0.18], "O142": [-1.74, 1.32, 0.11], "O242": [1.0, -0.98, 1.97], "O188": [1.07, 1.66, 1.71], "O214": [-1.31, -1.45, -2.01], "O192": [0.53, 0.31, -2.83], "O228": [-2.38, -1.47, 0.39], "Si150": [0.13, -1.24, -2.72], "O245": [1.24, -2.03, -1.86], "O182": [0.91, 2.49, -1.45], "Si135": [1.4, 0.42, 2.69], "Si167": [1.62, 1.42, -2.42], "O204": [2.83, 0.66, -1.64], "Si164": [-2.12, -2.35, -0.95], "O196": [2.13, -2.84, 0.55], "Si160": [-3.28, 1.72, 0.36], "Si129": [1.31, 3.25, 1.74], "Si124": [-3.66, -0.97, 1.26], "O241": [0.29, 3.88, 0.68], "O249": [-4.19, 0.36, 0.46], "O180": [-1.31, 3.96, -1.34], "O208": [-3.46, 2.49, 1.74], "O184": [-3.65, 2.82, -0.78], "O205": [-1.65, 3.51, 3.33]}, "top, those over 0.1 Å from the start": {"H260": [0.0, 0.0, 0.0], "H259": [-0.84, 0.26, -0.29], "H258": [-0.41, 0.76, 0.37], "O192": [0.5, 0.32, -2.73]}, "end, those over 0.1 Å from the start": {"H260": [-0.03, 0.04, -0.33], "H259": [-0.99, 1.56, 0.97], "H258": [0.62, -0.28, -0.21], "O142": [-1.65, 1.34, 0.3], "O188": [0.95, 1.69, 1.73], "O228": [-2.36, -1.58, 0.41], "O249": [-4.09, 0.36, 0.43], "O184": [-3.55, 2.78, -0.79]}}, "other_routes_in_r²SCAN": ["Its top lies 0.00 eV over the given one's."], "run_times": ["r²SCAN relaxation in our DFT code (257 atoms): 65 s on 16 vCPUs (AMD EPYC).", "r²SCAN single point with a search for lower states in our DFT code, 4 runs (257 to 259 atoms): 113 to 179 s each on 16 vCPUs (AMD EPYC).", "sketches of the reaction's routes from a model of springs: 4 s on 2 vCPUs (Intel Xeon).", "searches for saddles and their ends with a learned potential, and not DFT (259 atoms): 47 s on one shared H100.", "r²SCAN single point in our DFT code, 2 runs (259 atoms): 35 to 71 s each on 16 vCPUs (AMD EPYC, Intel Xeon).", "r²SCAN relaxation of a reaction's end in our DFT code, 4 runs (259 atoms): 76 to 187 s each on 16 vCPUs (AMD EPYC, Intel Xeon).", "r²SCAN elastic band in our DFT code, 2 runs (259 atoms): 802 to 1,982 s each on 16 vCPUs (AMD EPYC, Intel Xeon).", "HSE06 relaxation in our DFT code (257 atoms): 22 s on one H200.", "HSE06 single point with a search for lower states in our DFT code (257 atoms): 37 s on one H200.", "HSE06 relaxation of a reaction's end in our DFT code, 2 runs (259 atoms): 601 to 856 s each on 16 vCPUs (AMD EPYC, AMD EPYC 9755).", "HSE06 elastic band in our DFT code (259 atoms): 3,070 s on 32 vCPUs (Intel Xeon).", "HSE06 single point with a search for lower states in our DFT code, 3 runs (259 atoms): 791 to 1,842 s each on 32 vCPUs (Intel Xeon).", "HISS single point with a search for lower states in our DFT code, 3 runs (259 atoms): 799 to 1,427 s each on 32 vCPUs (AMD EPYC 9755, Intel Xeon).", "HISS single point with a search for lower states in our DFT code (257 atoms): 46 s on one H200.", "RPBE single point with a search for lower states in our DFT code, 4 runs (257 to 259 atoms): 76 to 248 s each on 16 vCPUs (AMD EPYC).", "r²SCAN+rVV10 single point with a search for lower states in our DFT code, 4 runs (257 to 259 atoms): 115 to 226 s each on 16 vCPUs (AMD EPYC, Intel Xeon).", "r²SCAN displacements of hydrogen in our DFT code, 3 runs (259 atoms): 382 to 973 s each on 16 vCPUs (AMD EPYC, Intel Xeon)."]}